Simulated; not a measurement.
{"step": "cyclo[C(CHCH2)CHCHCHCH]* → cyclo[C(CHCH)CHCHCHCH]* + H*", "face": "Ru(0001)", "about": "Part of a network of reactions for the thermal atomic layer deposition of Ru on itself. The slab was cut from the crystal at rev-vdW-DF2's lattice (a = 2.711, c = 4.276 Å), and is 6.4 Å thick, with its lowest 50% of atoms held. In rev-vdW-DF2's tests of this slab with Cl, CO and an adatom, a finer k-mesh than the energies' moved an energy of adsorption by up to 0.01 eV (0.5%), a wider cell (where the site was the same) by 0.01 eV (0.6%), and more held layers by 0.07 eV (3.3%), where the percentages are of those energies' mean size.", "method": "Plane-wave PAW DFT in our DFT code. rev-vdW-DF2 made the structures and vibrations, from starts that learned potentials proposed, and r²SCAN+rVV10, optB88-vdW and RPBE are single points on those structures. optB88-vdW is close kin to rev-vdW-DF2, so their agreement shows little, and RPBE has no dispersion, so it binds large fragments too weakly. A star marks what is adsorbed. Each fragment is alone in its cell on a clean face, where a film that grows is crowded and rough. Energies are electronic, with no zero-point energy unless they say so. The slab is Ru64, with its lowest 32 atoms held, in a cell of 1.02 nm² by 22.5 Å, with a dipole correction. Its k-mesh is 2×2 shifted for structures and 3×3 shifted for energies, which are extrapolated from a Gaussian smearing of 0.2 eV. Each energy had a search for lower electronic states. rev-vdW-DF2's also tested for a magnet, and the other methods have spin only where it found one. Wavenumbers are with the slab held still, so by the reduced mass the stretch of a bond to one of its atoms is too low, by up to about half where that atom is much the lighter. Reactants and products are each at their lowest found, and apart, from runs that aren't among those timed here. Atoms count as bonded within 1.22 times the sum of their covalent radii plus 0.1 Å, and hollows of different stacking aren't told apart.", "search": "The learned potential PET-MAD began 18 scans and 40 guesses with the bonds half made, and refined the lowest, which it also tried at 24 other places. Another learned potential climbed from 32 copies of the lowest tops. DFT tried 1 of the lowest paths, and a lower one may exist. Moves between sites and conformers are taken to be faster than the step. One calculator jumped between all these structures, which is the likely cause of any warning on its trajectory's energy.", "known_errors": ["Against 15 barriers of small molecules on Ru, Rh, Ir and NiAl, derived from measurements (three are those of functionals that match molecular beams, one of them RPBE), the mean absolute error was 0.41 eV (46% of the mean size) in rev-vdW-DF2, 0.50 (55%) in r²SCAN+rVV10, 0.35 (39%) in optB88-vdW and 0.16 (18%) in RPBE. On average rev-vdW-DF2 put the 7 from the gas 0.56 eV (77%) too low, the 5 splittings on the surface 0.29 eV (31%) too low and the 3 recombinations 0.28 eV (22%) too high. In rev-vdW-DF2, 29 differences between them of over 0.2 eV (0.87 on average) were 58% off, and 86% had the right sign. So rev-vdW-DF2 missed our pass mark (0.2 eV and 25%, with differences under 50% off and 85% right in sign). RPBE met it. Trends between faces are barely tested. No measured case had a halogen, a precursor or a large ligand, or was on Mo or a silicide.", "A random 162 steps were searched again on PET-MAD alone, about three times as hard and from another seed. In rev-vdW-DF2 its top was over 0.1 eV lower (about 14% of a typical barrier) in 24, and that much higher in 11. Only 10 of the lower ones were converged saddles that lead to the products, and those were at most 0.5 eV lower.", "As a test of the program alone, VASP made r²SCAN+rVV10 single points on the same structures for 1099 steps of smaller fragments without spin. Its barriers differed from our DFT code's by a mean 0.004 eV (0.6% of their mean size), and by at most 0.03."], "outcome": "The top is a saddle that was converged on DFT's forces, with a negative curvature along its mode. DFT relaxations from its two sides gave the structures before and after it. Those could stop at 0.05 eV/Å, so either may be a shelf and no true minimum.", "top_above_the_reactants_eV": {"rev-vdW-DF2": 0.42, "r²SCAN+rVV10": 0.42, "optB88-vdW": 0.49, "RPBE": 0.5, "range": "0.08 eV, 17% of their mean size (0.07 eV without RPBE)"}, "reaction_energy_eV": {"rev-vdW-DF2": -0.18, "r²SCAN+rVV10": -0.22, "optB88-vdW": -0.1, "RPBE": -0.09, "range": "0.13 eV, 88% of their mean size (0.12 eV without RPBE)", "signs": "agree"}, "rates": {"about": "By transition-state theory, at kT/h over the highest in free energy of the top and the two sides, with no tunnelling, diffusion or count of equivalent paths. Where two fragments meet, a constant is per site, and is to be multiplied by both coverages. The adsorbate's atoms vibrate harmonically on a rigid slab, with imaginary modes and those under 50 cm⁻¹ raised to that, which understates the entropy of what is loosely bound.", "°C": [200, 300, 400], "forward": {"rev-vdW-DF2_zero_point_change_to_the_top_eV": -0.15, "rev-vdW-DF2_prefactor_over_the_top_at_300_°C_per_s": "5.5e+12", "log10_rate_constant_per_s": {"rev-vdW-DF2": [9.7, 10.3, 10.7], "r²SCAN+rVV10": [9.8, 10.4, 10.8], "optB88-vdW": [9.0, 9.7, 10.2], "RPBE": [8.9, 9.6, 10.2], "range": [0.9, 0.8, 0.6], "range_without_RPBE": [0.8, 0.7, 0.6]}}, "backward": {"rev-vdW-DF2_zero_point_change_to_the_top_eV": 0.0, "rev-vdW-DF2_prefactor_over_the_top_at_300_°C_per_s": "9.7e+12", "log10_rate_constant_per_s": {"rev-vdW-DF2": [6.5, 7.7, 8.5], "r²SCAN+rVV10": [6.1, 7.4, 8.2], "optB88-vdW": [6.6, 7.8, 8.6], "RPBE": [6.6, 7.8, 8.6], "range": [0.5, 0.4, 0.4], "range_without_RPBE": [0.5, 0.4, 0.4]}}}, "in_rev-vdW-DF2": {"apart": {"cyclo[C(CHCH2)CHCHCHCH]*": "C to 2 Ru; C to 1 Ru (×5)", "cyclo[C(CHCH)CHCHCHCH]*": "C to 3 Ru; C to 1 Ru (×6)", "H*": "H to 3 Ru"}, "along_the_path": {"before": {"eV_against_the_top_on_the_structures_mesh": -0.38, "parting_C1–H2_Å": 1.12, "bonded": "C to 2 Ru; C to 1 Ru (×5)"}, "top": {"eV_against_the_top_on_the_structures_mesh": 0.0, "parting_C1–H2_Å": 1.59, "bonded": "C to 3 Ru; H to 1 Ru; C to 1 Ru (×6)"}, "after": {"eV_against_the_top_on_the_structures_mesh": -0.56, "parting_C1–H2_Å": 3.01, "bonded": "C to 3 Ru; H to 3 Ru; C to 1 Ru (×6)"}}, "at_the_top": {"bonds_to_the_slab_Å": {"C1–Ru(s)": [2.09, 2.17, 2.44], "H2–Ru(s)": [1.68], "C4–Ru(s)": [2.17], "C6–Ru(s)": [2.49], "C7–Ru(s)": [2.17], "C9–Ru(s)": [2.37], "C11–Ru(s)": [2.31], "C13–Ru(s)": [2.16]}, "own_bonds_Å": {"C1–C4": 1.45, "C4–C6": 1.46, "C6–C7": 1.47, "C7–C9": 1.47, "C9–C11": 1.43, "C6–C13": 1.45, "C11–C13": 1.48}, "bader_charge_e": -0.71, "bader_charges_e": {"C1": -0.32, "C4": -0.1, "C6": -0.07, "C7": -0.14, "C9": -0.11, "C11": -0.12, "C13": -0.13}, "work_function_eV": {"clean": 5.3, "with_it": 4.26}, "d_band_centre_of_the_bonded_atoms_when_clean_eV": -1.46, "largest_move_of_a_slab_atom_Å": 0.12, "wavenumbers_cm-1": "830i 90 118 182 264 308 339 359 437 467 501 525 577 607 679 727 735 756 765 793 857 869 889 952 966 1030 1042 1113 1162 1184 1256 1282 1317 1345 1393 1790 2723 3026 3065 3076 3088 3102", "structure_Å": "C1 0.00 0.00 1.61; H2 -0.21 1.56 1.78; H3 -0.92 -0.41 2.10; C4 1.23 -0.53 2.16; H5 1.16 -1.41 2.81; C6 2.53 0.13 2.09; C7 3.80 -0.60 2.15; H8 3.88 -1.57 2.65; C9 4.87 0.41 2.22; H10 5.86 0.19 2.62; C11 4.28 1.71 2.19; H12 4.75 2.60 2.61; C13 2.81 1.55 2.11; H14 2.12 2.27 2.55; Ru(s) -1.59 -0.97 0.03; Ru(s) 1.14 -0.99 0.04; Ru(s) -0.22 1.44 0.11; Ru(s) 2.51 1.44 -0.03; Ru(s) 3.87 -0.96 0.01; Ru(s) 5.20 1.39 0.10"}}, "run_times": ["a search for a fragment's poses with the learned potential PET-MAD (78 atoms): 296 s on 16 vCPUs (AMD EPYC).", "a search for a step's saddles with the learned potential PET-MAD (78 atoms): 496 s on 16 vCPUs (AMD EPYC).", "rev-vdW-DF2 search for a saddle and its ends in our DFT code, with the learned potential PET-MAD choosing the steps (78 atoms): 391 s on 16 vCPUs (AMD EPYC).", "rev-vdW-DF2 relaxation of a slab in our DFT code (64 atoms): 29 s on 16 vCPUs (AMD EPYC).", "rev-vdW-DF2 single point on a slab in our DFT code, with a search for lower electronic states, 3 runs (64 to 78 atoms): 16 to 310 s each on 16 vCPUs (AMD EPYC).", "r²SCAN+rVV10 single point on a slab in our DFT code, with a search for lower electronic states, 2 runs (64 to 78 atoms): 130 to 132 s each on 16 vCPUs (AMD EPYC).", "optB88-vdW single point on a slab in our DFT code, with a search for lower electronic states, 2 runs (64 to 78 atoms): 32 to 44 s each on 16 vCPUs (AMD EPYC).", "RPBE single point on a slab in our DFT code, with a search for lower electronic states, 2 runs (64 to 78 atoms): 24 to 37 s each on 16 vCPUs (AMD EPYC).", "searches for saddles and their ends with a learned potential, and not DFT (78 atoms): 27 s on one shared H100.", "rev-vdW-DF2 force constants of an adsorbate by finite differences in our DFT code, 3 runs (78 atoms): 284 to 455 s each on 16 vCPUs (AMD EPYC)."]}